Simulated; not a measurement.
{"subject": "Diffusion of one Cu adatom at an A step (with a square microfacet) of Au(111)", "series": ["Adatoms at an A step (with a square microfacet) of Au(111), in which the adatom changes", "Cu adatoms at an A step (with a square microfacet) of metals' close-packed faces, in which the substrate's metal changes"], "substrate": "The cell has Au₈₀ and one adatom, in 11.60 × 11.96 Å at 90°, and is 24.9 Å high. It was cut from the fcc crystal (a = 4.101 Å in r²SCAN+rVV10), with close-packed rows along x, and its lowest 40 atoms are held. The slab is the vicinal (3 2 2) face, whose straight steps have no kinks and lie only four or five rows apart. The clean slab was relaxed in each semilocal method, also from one random shake, which found nothing lower by over 0.02 eV. No other reconstruction was tried, whatever the real face does.", "method": {"r²SCAN+rVV10": "Plane-wave PAW in the DFT code, with a cutoff of 450 eV (the middle of a smooth one), 3 × 3 k-points centred on Γ, Gaussian smearing of 0.15 eV extrapolated to zero, and a dipole correction. Sites and saddles were run without spin, unless a test of each found a lower magnetic state. Each site and saddle is converged to 0.03 eV/Å on DFT's own forces, and each saddle's DFT curvature along its path is negative or nearly zero, unless a doubt says otherwise. Forces had an SCF tolerance of 1e-6 eV an atom, which is looser than the default. Each energy had the default, and the program's search for lower electronic states.", "PBEsol": "Converged in the same way at its own lattice constant (-0.4%), with a cutoff of 420 eV. Its points began at r²SCAN+rVV10's, and it had no search of its own for other sites or paths.", "RPBE": "Converged in the same way at its own lattice constant (+2.4%), with a cutoff of 420 eV. r²SCAN+rVV10's points didn't give its barriers, so it had a search of its own, from those paths.", "search": "The learned potential PET-MAD-S v1.6.0, corrected to this case's 34 r²SCAN+rVV10 points, proposed the structures. From 18 unlike places it found 7 sites and traced 7 paths between sites, and 3 exchanges with one surface atom, of which DFT followed the lowest if it came within about 0.6 eV of the hops. Every energy here is DFT's, but which sites a saddle joins, and the stability of each point in other directions, rest on that corrected potential.", "left_out": "The energies have no zero-point or thermal part, and no spin–orbit coupling. The cell is neutral, and the surface has no defects but those named."}, "known_errors": ["Against 5 measured barriers along steps, r²SCAN+rVV10's median error is 35% (0.27 eV), and against 10 measured Ehrlich–Schwoebel barriers it is 0.15 eV (120% of their mean size), with 0.68 eV the worst. PBEsol's are 39% and 136%, and RPBE's 30% and 98%. Always guessing the median measured value would err by 18% and 0.05 eV (44%), so both miss our marks. It was noticed afterwards that one measured descent probably counts from a trap at the step's brink. Counted so, r²SCAN+rVV10's median error falls to 0.10 eV (85%), which still misses. Real steps have kinks, at which descent can be easier. On flat faces, mostly of metals, r²SCAN+rVV10's barriers have a median error of 26% against 87 measurements, which misses our mark of 20%.", "Against 26 measured adsorption energies of metal atoms, nearly all on metals, r²SCAN+rVV10's median error is 26% (0.53 eV; always guessing the measured median gives 15%), and it binds too strongly in 21. That misses our mark of 10%.", "A harder search from other starts, begun on another potential, was made for 7 random cases of this sort (1 slower one had not ended, and may do worse). It changed none of 27 barriers by over 0.03 eV, and 1 more had a value in only one of the searches. Rearranged structures are only met by chance, and it met one over 0.1 eV below the usual search's lowest in none of those cases.", "In 4 random cases at steps, one more layer with a finer k-mesh and more vacuum changed barriers by a mean of 0.02 eV (4% of their mean size) and at most 0.05 eV, and adsorption energies by a mean of 0.01 eV (1% or less of their mean size) and at most 0.01 eV. It changed one case's Ehrlich–Schwoebel barriers by more, from +0.09 to -0.06 eV by a hop, and from -0.07 to -0.16 by exchange. Wider terraces weren't tried. "], "meanings": "An adsorption energy is from the clean slab and the free atom, and is negative where the atom binds. The terrace's hop runs along the step, between the first and second rows behind the edge's own, though here its highest saddle lies between the second and the third in r²SCAN+rVV10, PBEsol and RPBE. A barrier for descending counts from the lowest site at the brink, or from the terrace's if the brink has none. An Ehrlich–Schwoebel barrier is the descent's saddle less that of the terrace's hop. In an exchange the adatom takes the place of an atom of the edge, and pushes it out to the step's foot. Exchange on the terrace and along the foot isn't covered, though on some (100) faces it is the terrace's easier move.", "energies_eV": {"barrier for hopping on the terrace": {"r²SCAN+rVV10": 0.104, "PBEsol": 0.125, "RPBE": 0.108}, "barrier for hopping along the step's foot": {"r²SCAN+rVV10": 0.587, "PBEsol": 0.622, "RPBE": 0.508}, "barrier for descending by a hop": {"r²SCAN+rVV10": 0.409, "PBEsol": 0.421, "RPBE": 0.318}, "Ehrlich–Schwoebel barrier, by a hop": {"r²SCAN+rVV10": 0.251, "PBEsol": 0.227, "RPBE": 0.133}, "barrier for descending by exchange": {"r²SCAN+rVV10": 0.134, "PBEsol": 0.213, "RPBE": 0.13}, "Ehrlich–Schwoebel barrier, by exchange": {"r²SCAN+rVV10": -0.024, "PBEsol": 0.019, "RPBE": -0.054}, "energy at the step's foot, from the terrace": {"r²SCAN+rVV10": -0.803, "PBEsol": -0.774, "RPBE": -0.586}, "adsorption energy at the step's foot": {"r²SCAN+rVV10": -3.798, "PBEsol": -3.728, "RPBE": -2.725}}, "agreement_between_methods": ["The barrier for hopping along the step's foot spans 0.114 eV among these 3 methods, or 20% of their mean size.", "The adsorption energy at the step's foot spans 1.073 eV among these 3 methods, or 31% of their mean size.", "Of descent by a hop and descent by exchange, descent by exchange is lower in r²SCAN+rVV10, PBEsol and RPBE."], "rates_per_second": {"about": "At 25, 100, 250 and 400 °C, for crossing one copy of that saddle from the site that its barrier counts from, by transition-state theory with no tunnelling or recrossing. Every method takes r²SCAN+rVV10's prefactors, which treat the adatom alone, on a held slab, as a quantum harmonic oscillator. The prefactors haven't been checked against measurements, and an error of 0.1 eV in a barrier changes a rate 49-fold at 25 °C and 5.6-fold at 400 °C.", "hopping on the terrace": {"prefactor": "2.4e12, 2.4e12, 2.4e12, 2.4e12 (from vibrations of 2.8, 3.7 and 5.7 THz at the site, and 4.4 and 5.7 THz across the saddle)", "note": "The barrier is under 3 kT from 250 °C in r²SCAN+rVV10, PBEsol and RPBE. The motion is then no longer by separate hops, and the rate is only a scale.", "r²SCAN+rVV10": "4.1e10, 9.3e10, 2.4e11, 3.9e11", "PBEsol": "1.8e10, 4.9e10, 1.5e11, 2.7e11", "RPBE": "3.5e10, 8.2e10, 2.2e11, 3.7e11", "fastest_over_slowest": "2.3, 1.9, 1.6, 1.4"}, "hopping along the step's foot": {"prefactor": "4.9e12, 4.9e12, 4.8e12, 4.8e12 (from vibrations of 3.9, 4.4 and 4.9 THz at the site, and 3.0 and 5.8 THz across the saddle)", "r²SCAN+rVV10": "5.8e2, 5.7e4, 1.1e7, 1.9e8", "PBEsol": "1.5e2, 1.9e4, 4.9e6, 1.1e8", "RPBE": "1.3e4, 6.7e5, 6.2e7, 7.6e8", "fastest_over_slowest": "85, 35, 13, 7.1"}, "descending by a hop": {"prefactor": "2.6e12, 2.6e12, 2.6e12, 2.6e12 (from vibrations of 3.3, 3.4 and 5.7 THz at the site, and 4.4 and 5.6 THz across the saddle)", "r²SCAN+rVV10": "3.2e5, 7.8e6, 3.0e8, 2.3e9", "PBEsol": "2.0e5, 5.4e6, 2.3e8, 1.8e9", "RPBE": "1.1e7, 1.3e8, 2.2e9, 1.1e10", "fastest_over_slowest": "55, 25, 9.8, 5.9"}, "descending by exchange": {"prefactor": "2.4e12, 2.4e12, 2.4e12, 2.4e12 (assumed to be that for hopping on the terrace, so these rates may be tenfold off or more)", "note": "The barrier is under 3 kT from 250 °C in r²SCAN+rVV10 and RPBE. The motion is then no longer by separate hops, and the rate is only a scale.", "r²SCAN+rVV10": "1.3e10, 3.7e10, 1.2e11, 2.3e11", "PBEsol": "5.9e8, 3.1e9, 2.1e10, 6.0e10", "RPBE": "1.5e10, 4.2e10, 1.3e11, 2.5e11", "fastest_over_slowest": "25, 13, 6.3, 4.2"}}, "sites_and_saddles_in_r²SCAN+rVV10": {"terrace site": {"nearest_neighbours_A": "2 Au at 2.48, 1 Au at 2.53", "distance_beyond_the_edge's_row_A": -4.21, "height_over_the_edge's_row_A": 1.96, "most_displaced_atom_of_the_slab": "Au, by 0.10 Å", "adatom's_Bader_charge_e": 0.33, "adatom's_Hirshfeld_moment_muB": 0.0, "change_in_the_work_function_eV": -0.33, "atoms_around_the_adatom_A": "Cu 0.00 0.00 0.00; Au 1.54 0.21 -1.93; Au -1.54 0.21 -1.93; Au 0.00 -2.17 -1.31; Au 0.00 2.56 -2.28; Au -2.92 -2.17 -1.39; Au 2.92 -2.17 -1.39"}, "saddle on the terrace": {"energy_over_the_terrace_site_eV": 0.104, "nearest_neighbours_A": "2 Au at 2.44, 1 Au at 2.84, 1 Au at 2.92", "distance_beyond_the_edge's_row_A": 5.82, "height_over_the_edge's_row_A": -0.45, "most_displaced_atom_of_the_slab": "Au, by 0.25 Å", "adatom's_Bader_charge_e": 0.33, "adatom's_Hirshfeld_moment_muB": 0.0, "change_in_the_work_function_eV": -0.28, "adatom's_rough_share_of_the_motion_along_the_path": 0.9, "atoms_around_the_adatom_A": "Cu 0.00 0.00 0.00; Au -0.78 1.03 -2.07; Au 0.86 -1.64 -1.59; Au -2.05 -1.40 -1.38; Au 2.13 0.88 -1.79; Au -0.68 -3.86 -0.98; Au 0.77 3.34 -2.34"}, "site at the brink": {"energy_over_the_terrace_site_eV": -0.054, "nearest_neighbours_A": "2 Au at 2.49, 1 Au at 2.50", "distance_beyond_the_edge's_row_A": -0.58, "height_over_the_edge's_row_A": 1.87, "most_displaced_atom_of_the_slab": "Au, by 0.11 Å", "adatom's_Bader_charge_e": 0.3, "adatom's_Hirshfeld_moment_muB": 0.0, "change_in_the_work_function_eV": -0.35, "atoms_around_the_adatom_A": "Cu 0.00 0.00 0.00; Au 1.52 -1.02 -1.69; Au -1.52 -1.02 -1.69; Au 0.00 1.48 -2.01; Au 2.90 1.44 -2.01; Au -2.91 1.45 -2.01; Au 0.00 -1.00 -4.08"}, "saddle of the descent by a hop": {"energy_over_the_terrace_site_eV": 0.355, "nearest_neighbours_A": "2 Au at 2.43", "distance_beyond_the_edge's_row_A": 1.1, "height_over_the_edge's_row_A": 1.58, "most_displaced_atom_of_the_slab": "Au, by 0.14 Å", "adatom's_Bader_charge_e": 0.27, "adatom's_Hirshfeld_moment_muB": 0.0, "change_in_the_work_function_eV": -0.34, "adatom's_rough_share_of_the_motion_along_the_path": 0.97, "atoms_around_the_adatom_A": "Cu 0.00 0.00 0.00; Au 1.56 0.71 -1.72; Au -1.56 0.71 -1.72; Au 0.00 3.09 -2.08; Au 1.45 -1.69 -3.39; Au -1.45 -1.69 -3.40; Au 0.00 0.72 -4.11"}, "saddle of the descent by exchange": {"energy_over_the_terrace_site_eV": 0.08, "nearest_neighbours_A": "1 Au at 2.42, 1 Au at 2.44, 1 Au at 2.63, 1 Au at 2.69", "distance_beyond_the_edge's_row_A": -0.69, "height_over_the_edge's_row_A": 1.34, "most_displaced_atom_of_the_slab": "Au, by 1.06 Å, with its neighbours 1 Cu at 2.42, 1 Au at 2.67, 1 Au at 2.68, 1 Au at 2.75 Å", "adatom's_Bader_charge_e": 0.32, "adatom's_Hirshfeld_moment_muB": 0.0, "change_in_the_work_function_eV": -0.14, "adatom's_rough_share_of_the_motion_along_the_path": 0.35, "atoms_around_the_adatom_A": "Cu 0.00 0.00 0.00; Au -1.20 -1.80 -1.09; Au 0.97 1.61 -1.55; Au 2.23 -0.87 -1.11; Au -1.93 1.25 -1.40; Au 0.77 -1.02 -3.46; Au -3.74 -0.97 -1.08"}, "site at the step's foot": {"energy_over_the_terrace_site_eV": -0.803, "nearest_neighbours_A": "2 Au at 2.51, 2 Au at 2.60, 1 Au at 2.80", "distance_beyond_the_edge's_row_A": 2.22, "height_over_the_edge's_row_A": -0.28, "most_displaced_atom_of_the_slab": "Au, by 0.21 Å", "adatom's_Bader_charge_e": 0.35, "adatom's_Hirshfeld_moment_muB": 0.0, "change_in_the_work_function_eV": -0.08, "atoms_around_the_adatom_A": "Cu 0.00 0.00 0.00; Au -1.58 -0.26 -1.93; Au 1.58 -0.26 -1.93; Au 1.45 2.15 -0.09; Au -1.45 2.15 -0.09; Au 0.00 -2.52 -1.22; Au 0.00 2.17 -2.53; Au -2.92 -2.66 -1.39; Au 2.92 -2.66 -1.39"}, "saddle along the step's foot": {"energy_over_the_terrace_site_eV": -0.217, "nearest_neighbours_A": "1 Au at 2.42, 1 Au at 2.68, 1 Au at 2.69, 1 Au at 2.71", "distance_beyond_the_edge's_row_A": 3.1, "height_over_the_edge's_row_A": -0.26, "most_displaced_atom_of_the_slab": "Au, by 0.40 Å", "adatom's_Bader_charge_e": 0.36, "adatom's_Hirshfeld_moment_muB": 0.0, "change_in_the_work_function_eV": -0.16, "adatom's_rough_share_of_the_motion_along_the_path": 0.84, "atoms_around_the_adatom_A": "Cu 0.00 0.00 0.00; Au 0.00 0.61 -2.34; Au 1.42 -1.79 -1.40; Au -1.43 -1.79 -1.40; Au 0.00 2.69 -0.29; Au 2.92 0.56 -1.96; Au -2.92 0.56 -1.96; Au 2.88 2.92 -0.33; Au -2.89 2.92 -0.33"}}, "clean_surface": {"work_function_eV": {"r²SCAN+rVV10": 5.18, "PBEsol": 5.22, "RPBE": 4.96}}, "free_atom": {"moment_muB": {"r²SCAN+rVV10": 1.0, "PBEsol": 1.0, "RPBE": 1.0}}, "run_times": ["r²SCAN+rVV10 relaxation of a bulk metal in the DFT code (1 atoms): 8 s on 8 vCPUs (AMD EPYC).", "r²SCAN+rVV10 relaxation of a clean slab (80 atoms): 955 s on 16 vCPUs (Intel Xeon).", "search for sites and paths on the learned potential PET-MAD-S v1.6.0 (81 atoms): 936 s on 8 vCPUs (AMD EPYC).", "r²SCAN+rVV10 single points that steer the search in the DFT code, 6 runs (81 atoms): 137 to 585 s each on 16 vCPUs (AMD EPYC, Intel Xeon).", "search for sites and paths on the learned potential PET-MAD-S v1.6.0, corrected to the DFT points so far, 8 runs (81 atoms): 177 to 1,304 s each on 8 vCPUs (AMD EPYC, Intel Xeon).", "r²SCAN+rVV10 points that settle a minimum, and its search for lower states, in the DFT code, 5 runs (81 atoms): 685 to 2,799 s each on 16 vCPUs (AMD EPYC, Intel Xeon).", "r²SCAN+rVV10 points that settle a saddle, and its search for lower states, in the DFT code, 5 runs (81 atoms): 607 to 1,201 s each on 16 vCPUs (AMD EPYC, Intel Xeon).", "r²SCAN+rVV10 single point of a clean slab, with the search for lower states, in the DFT code (80 atoms): 1,278 s on 16 vCPUs (Intel Xeon).", "r²SCAN+rVV10 states of a free atom in the DFT code (1 atoms): 31 s on 8 vCPUs (AMD EPYC).", "r²SCAN+rVV10 single points for the adatom's vibrations in the DFT code, 6 runs (81 atoms): 279 to 782 s each on 16 vCPUs (AMD EPYC, AMD EPYC 9755, Intel Xeon, Intel Xeon Platinum 8488C).", "PBEsol relaxation of a bulk metal in the DFT code (1 atoms): 7 s on 8 vCPUs (AMD EPYC).", "PBEsol relaxation of a clean slab, 2 runs (80 atoms): 139 to 552 s each on 16 vCPUs (Intel Xeon).", "PBEsol single point of a clean slab, with the search for lower states, in the DFT code (80 atoms): 407 s on 16 vCPUs (AMD EPYC).", "PBEsol states of a free atom in the DFT code (1 atoms): 11 s on 8 vCPUs (AMD EPYC).", "PBEsol points that settle a minimum, and its search for lower states, in the DFT code, 3 runs (81 atoms): 473 to 1,122 s each on 16 vCPUs (AMD EPYC, Intel Xeon).", "PBEsol points that settle a saddle, and its search for lower states, in the DFT code, 5 runs (81 atoms): 170 to 910 s each on 16 vCPUs (AMD EPYC, Intel Xeon).", "RPBE relaxation of a bulk metal in the DFT code (1 atoms): 7 s on 8 vCPUs (AMD EPYC).", "RPBE relaxation of a clean slab, 2 runs (80 atoms): 68 to 495 s each on 16 vCPUs (AMD EPYC, Intel Xeon).", "RPBE single point of a clean slab, with the search for lower states, in the DFT code (80 atoms): 672 s on 16 vCPUs (Intel Xeon).", "RPBE states of a free atom in the DFT code (1 atoms): 11 s on 8 vCPUs (AMD EPYC).", "RPBE points that settle a minimum, and its search for lower states, in the DFT code, 4 runs (81 atoms): 391 to 1,026 s each on 16 vCPUs (AMD EPYC, Intel Xeon).", "RPBE points that settle a saddle, and its search for lower states, in the DFT code, 8 runs (81 atoms): 307 to 1,971 s each on 16 vCPUs (AMD EPYC, Intel Xeon).", "RPBE single points that steer the search in the DFT code, 6 runs (81 atoms): 42 to 361 s each on 16 vCPUs (AMD EPYC, AMD EPYC 9755, Intel Xeon 6975P-C)."]}